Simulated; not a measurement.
{"series": "Loss of OMe2 from M(NMe2)4(OMe2) as a neutral molecule, in the gas", "what_changes": "the central atom, M", "about": "These values are gathered from the members' own records, and the series may have further members that aren't given here. A pair of members is compared in the methods that have both. The methods disagree on it if two put it in opposite orders, each by more than any stated margin, and it's otherwise too close to tell if one is within that margin. Signs are counted likewise. A percentage is null where the mean size is within the margin. Agreement between methods doesn't show that they're right.", "quantities": [{"quantity": "the reaction's enthalpy at 298 K, in kJ/mol", "methods_and_checks": ["Single points, in Gaussian bases, on PBE0-D3(BJ) structures, with shared vibrational and spin–orbit terms. CCSD(T) is in a triple-zeta basis, with MP2's correction to quadruple zeta. A member may never have been made. The check that follows covers only the members that are marked as within it. On 25 measured binding enthalpies of neutral ligands (mostly CO on transition metals, and amines and ethers on group 13), ωB97M-V is off by a mean of 13 kJ/mol (12%), and misses the marks that were set beforehand."], "members": [{"member": "Ti(NMe2)4(OMe2)", "note": "In the lowest form found, OMe2 is only loosely held, over 1.3 times the sum of the covalent radii from the centre.", "ωB97M-V": 14.4, "PBE0-D3(BJ)": 13.6, "r²SCAN-D4": 12.6, "ωB97M(2)": 12.9, "CCSD(T)": 15.3}, {"member": "Zr(NMe2)4(OMe2)", "ωB97M-V": 47.6, "PBE0-D3(BJ)": 37.7, "r²SCAN-D4": 40.2, "ωB97M(2)": 45.1, "CCSD(T)": 48.1}, {"member": "Hf(NMe2)4(OMe2)", "ωB97M-V": 46.6, "PBE0-D3(BJ)": 35.5, "r²SCAN-D4": 38.8, "ωB97M(2)": 45.6}], "agreement": {"margin": 4.0, "all methods": {"on_each_member's_sign": {"agree": 3, "disagree": 0}, "on_each_pair's_order": {"agree": 2, "disagree": 0, "too_close_to_tell": 1}}, "PBE0-D3(BJ) against ωB97M-V": {"on_each_member's_sign": {"agree": 3, "disagree": 0}, "on_each_pair's_order": {"agree": 2, "disagree": 0, "too_close_to_tell": 1}, "mean_difference": -7.27, "mean_absolute_difference_as_percent_of_the_mean_size": 20.1, "mean_absolute_difference_in_changes_between_members_as_percent_of_their_mean_size": 31.0}, "r²SCAN-D4 against ωB97M-V": {"on_each_member's_sign": {"agree": 3, "disagree": 0}, "on_each_pair's_order": {"agree": 2, "disagree": 0, "too_close_to_tell": 1}, "mean_difference": -5.67, "mean_absolute_difference_as_percent_of_the_mean_size": 15.7, "mean_absolute_difference_in_changes_between_members_as_percent_of_their_mean_size": 18.1}, "ωB97M(2) against ωB97M-V": {"on_each_member's_sign": {"agree": 3, "disagree": 0}, "on_each_pair's_order": {"agree": 2, "disagree": 0, "too_close_to_tell": 1}, "mean_difference": -1.67, "mean_absolute_difference_as_percent_of_the_mean_size": 4.6, "mean_absolute_difference_in_changes_between_members_as_percent_of_their_mean_size": 4.5}, "CCSD(T) against ωB97M-V": {"on_each_member's_sign": {"agree": 2, "disagree": 0}, "on_each_pair's_order": {"agree": 1, "disagree": 0}, "mean_difference": 0.7, "mean_absolute_difference_as_percent_of_the_mean_size": 2.3, "mean_absolute_difference_in_changes_between_members_as_percent_of_their_mean_size": 1.2}}}, {"quantity": "the length of the bond that breaks, in Å", "methods_and_checks": ["Relaxed in PBE0-D3(BJ), in the DFT code. On 33 measured gas-phase bond lengths, PBE0-D3(BJ) is off by a mean of 0.009 Å (0.5%), and passes the marks that were set beforehand."], "members": [{"member": "Zr(NMe2)4(OMe2)", "PBE0-D3(BJ)": 2.528}, {"member": "Hf(NMe2)4(OMe2)", "PBE0-D3(BJ)": 2.504}]}]}